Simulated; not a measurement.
{"material": "Zn(0001) on KMgF₃(110) (cubic perovskite structure)", "family": "metal films on oxides and halides", "design": {"metal": "Zn(0001)", "substrate": "KMgF3(110)"}, "interface": "Zn(0001) on KMgF₃(110) (cubic perovskite structure)", "metal_structure": "hcp", "model": "A clean film on a clean face, at 0 K. It is strained to a common cell with at least six of its atoms to a layer, and never to a smaller one or a multiple of that, even where the two lattices match, so it usually meets the face at many different sites. The work of adhesion is the work to part them, or twice the metal's surface energy if that is less. The contact angle follows from it by the Young–Dupré equation.", "method": "r²SCAN+rVV10 with PAW at 450 eV, in the DFT code. The learned potential PET-MAD searched for the face's reconstruction and the film's placing, and DFT relaxed the lowest that it found, with the ceramic's lower half held and the film's outer layers rigid. There is no dipole correction. Each material's crystal and surface energy, and an insulator's band edges, were calculated once beforehand, and aren't among this design's timed runs.", "check_against_measurements": {"summary": "The work of adhesion was compared with published wetting, mostly read at second hand (Harding 1970, Ogino 1973, Li 1992, Gladkikh 2015, and others). Nearly all is of liquid drops, whose works were divided by 0.78, the median ratio of the liquids' measured tensions to the calculated surface energies. On 46 pairs, changes were 0.73 J/m² off, against 0.84 for predicting none, but changes of substrate alone were no better than predicting none, and Fe, Co and Ni on silica came out about 1 J/m² too low. So the least change is supported only for a change of metal. A single contact angle, fitted to all pairs, does better, at 0.60. Pairs that reacted in the laboratory were left out, though some are allowed here, such as Ti on MgO. The angle was not scored, and the height and the barrier are unchecked. Three pairs that were found later, on Y₂O₃ and BaTiO₃, were missed by 0.4 to 0.6 J/m², and leave those figures nearly as they are. Only 16 of the listed crystals were compared, so the rest are unchecked, as are films of Sb, Bi and compounds.", "properties": {"work of adhesion": {"bar": "missed, with an error in a change of 0.73 J/m² where at most 0.45 was allowed, and 73% of signs right where 80% were needed", "least_change_taken_as_resolved": "0.8 J/m²"}}, "failed": {"a work of adhesion's change between two substrates": "an error in a change of 0.68 J/m², against a bar of 0.45 and 0.60 for predicting no change"}}, "warnings": ["This face is polar, so half of its outermost plane was moved to the slab's other side. A real one may be compensated otherwise."], "work_of_adhesion_J_per_m2": 0.39, "work_to_part_J_per_m2": 0.39, "work_to_part_before_sides_relax_J_per_m2": 0.45, "work_to_part_by_PET_MAD_J_per_m2": 0.31, "given_back_as_sides_relax_J_per_m2": {"film": 0.04, "ceramic": 0.01}, "contact_angle_degrees": 109, "metal_surface_energy_J_per_m2": 0.58, "ceramic_surface_energy_mean_of_both_faces_J_per_m2": 0.98, "first_layer_above_highest_ceramic_atom_angstrom": 2.48, "first_layer_to_nearest_ceramic_atom": {"Zn–F": {"least_angstrom": 2.21, "mean_angstrom": 3.17, "film_atoms": 15, "film_atoms_near_the_least": 3, "near_means_within_angstrom": 0.35}, "Zn–K": {"least_angstrom": 3.57, "mean_angstrom": 3.98, "film_atoms": 15, "film_atoms_near_the_least": 6, "near_means_within_angstrom": 0.35}, "Zn–Mg": {"least_angstrom": 3.63, "mean_angstrom": 4.21, "film_atoms": 15, "film_atoms_near_the_least": 4, "near_means_within_angstrom": 0.35}}, "in_the_top_angstrom_of_a_cell_of_the_bare_face": "1 F and 1 K", "area_angstrom2": 88.8, "film_principal_strains": [0.0091, -0.0112], "angle_as_laid_between_film_shortest_in_plane_bond_and_face_shortest_repeat_degrees": 25.2, "k_mesh": [4, 2, 1], "electron_barrier_with_HSE06_edges_eV": 3.13, "ceramic_HSE06_gap_on_its_mesh_eV": 9.72, "barrier_range_over_the_middle_atoms_eV": 0.41, "barrier_definition": "The bulk's HSE06 conduction edge, lined up on the electrostatic potential at the slab's middle atoms, less the slab's r²SCAN+rVV10 Fermi level. The range is the span of those atoms' line-ups. That span is between single sites of a thin, relaxed slab, and isn't the mean's error. In 173 test designs the innermost atoms alone moved the mean by at most about 0.25 eV.", "bulk_HSE06_and_r2SCAN_edges_seconds_on_16_CPUs": 21, "crystals": ["KMgF₃ is indexed in Pm-3m, with a = 3.962 Å, as DFT relaxed it. It started from the Crystallography Open Database's entry 9006966, which PET-MAD relaxed first."], "structure_relaxed_by_PET_MAD": {"cell_angstrom": [[-5.603, 3.962, 0.0], [-5.603, -11.886, 0.0], [0.0, 0.0, 28.787]], "elements": ["F", "F", "F", "F", "K", "K", "K", "K", "Mg", "Mg", "Mg", "Mg", "F", "F", "F", "F", "F", "F", "F", "F", "F", "F", "F", "F", "K", "K", "K", "K", "Mg", "Mg", "Mg", "Mg", "F", "F", "F", "F", "F", "F", "F", "F", "F", "F", "F", "F", "K", "K", "K", "K", "Mg", "Mg", "Mg", "Mg", "F", "F", "F", "F", "F", "F", "F", "F", "Zn", "Zn", "Zn", "Zn", "Zn", "Zn", "Zn", "Zn", "Zn", "Zn", "Zn", "Zn", "Zn", "Zn", "Zn", "Zn", "Zn", "Zn", "Zn", "Zn", "Zn", "Zn", "Zn", "Zn", "Zn", "Zn", "Zn", "Zn", "Zn", "Zn", "Zn", "Zn", "Zn", "Zn", "Zn", "Zn", "Zn", "Zn", "Zn", "Zn", "Zn", "Zn", "Zn", "Zn", "Zn", "Zn", "Zn", "Zn", "Zn", "Zn", "Zn", "Zn", "Zn", "Zn", "Zn", "Zn", "Zn", "Zn", "Zn", "Zn"], "positions_angstrom": [[-6.983, -5.945, 5.5], [-6.983, -1.983, 5.5], [-6.983, -9.907, 5.5], [-1.379, -1.983, 5.5], [-5.723, -7.927, 6.448], [-5.723, -3.965, 6.448], [-0.12, -0.002, 6.448], [-5.723, -0.002, 6.448], [-8.352, -5.945, 6.76], [-8.352, -1.982, 6.76], [-8.352, -9.907, 6.76], [-2.749, -1.982, 6.76], [-8.596, -7.926, 6.668], [-8.596, -3.963, 6.668], [-2.992, -0.001, 6.668], [-2.992, -3.963, 6.668], [-7.162, -5.944, 8.272], [-7.162, -1.981, 8.272], [-7.162, -9.906, 8.272], [-1.559, -1.981, 8.272], [-9.994, -5.944, 7.838], [-4.391, -5.944, 7.838], [-4.391, 1.98, 7.838], [-4.391, -1.982, 7.838], [-8.405, -7.924, 9.455], [-8.405, -3.962, 9.455], [-2.802, -0.0, 9.455], [-2.802, -3.962, 9.455], [-5.603, -5.943, 9.455], [-5.603, -1.981, 9.455], [-5.603, -9.905, 9.455], [-5.603, 1.981, 9.455], [-5.603, -7.924, 9.455], [-5.603, -3.962, 9.455], [0.0, 0.0, 9.455], [-5.603, -0.0, 9.455], [-9.683, -5.939, 10.72], [-4.088, -5.946, 10.713], [-4.073, 1.982, 10.721], [-4.086, -1.988, 10.737], [-6.828, -5.932, 11.103], [-6.832, -1.991, 11.097], [-6.8, -9.904, 11.11], [-1.182, -1.991, 11.112], [-5.518, -7.906, 12.432], [-5.532, -3.918, 12.399], [-11.115, -7.951, 12.509], [-5.484, -0.057, 12.5], [-8.445, -5.935, 12.176], [-2.861, -5.933, 12.178], [-2.816, 1.974, 12.16], [-2.799, -2.0, 12.163], [-8.25, -7.921, 12.311], [-8.271, -3.948, 12.318], [-2.626, -0.013, 12.277], [-2.601, -3.978, 12.273], [-4.257, -5.857, 13.477], [-4.066, -2.07, 13.553], [-9.812, -5.922, 13.495], [-4.13, 1.926, 13.519], [-10.958, -8.115, 16.241], [-13.614, -8.358, 16.16], [-9.834, -5.774, 15.606], [-12.465, -6.011, 16.142], [-15.099, -6.253, 15.613], [-8.702, -3.409, 16.189], [-11.304, -3.667, 16.2], [-13.969, -3.903, 16.193], [-7.63, -0.99, 16.138], [-10.19, -1.33, 15.591], [-12.808, -1.555, 16.141], [-6.522, 1.403, 16.125], [-9.127, 1.154, 15.634], [-11.666, 0.81, 16.152], [-10.607, 3.274, 16.196], [-9.716, -7.249, 18.57], [-12.343, -7.505, 18.527], [-8.601, -4.884, 18.546], [-11.2, -5.146, 18.542], [-13.841, -5.411, 18.542], [-7.479, -2.486, 18.546], [-10.086, -2.754, 18.519], [-12.699, -3.015, 18.529], [-6.375, -0.106, 18.515], [-8.986, -0.379, 18.549], [-11.57, -0.645, 18.543], [-10.838, -9.642, 18.512], [-7.869, 1.991, 18.542], [-10.456, 1.717, 18.453], [-14.956, -7.777, 18.579], [-10.973, -8.136, 20.916], [-13.588, -8.4, 20.916], [-9.852, -5.759, 20.916], [-12.467, -6.023, 20.916], [-15.082, -6.287, 20.916], [-8.731, -3.382, 20.916], [-11.346, -3.646, 20.916], [-13.961, -3.91, 20.916], [-7.611, -1.004, 20.916], [-10.226, -1.269, 20.916], [-12.84, -1.533, 20.916], [-6.49, 1.373, 20.916], [-9.105, 1.109, 20.916], [-11.72, 0.844, 20.916], [-10.599, 3.222, 20.916], [-9.728, -7.256, 23.287], [-12.342, -7.52, 23.287], [-8.607, -4.879, 23.287], [-11.222, -5.143, 23.287], [-13.837, -5.407, 23.287], [-7.486, -2.501, 23.287], [-10.101, -2.766, 23.287], [-12.716, -3.03, 23.287], [-6.366, -0.124, 23.287], [-8.98, -0.388, 23.287], [-11.595, -0.652, 23.287], [-10.848, -9.633, 23.287], [-7.86, 1.989, 23.287], [-10.475, 1.725, 23.287], [-14.957, -7.784, 23.287]]}, "structure_relaxed_by_DFT": {"cell_angstrom": [[-5.603, 3.962, 0.0], [-5.603, -11.886, 0.0], [0.0, 0.0, 28.787]], "elements": ["F", "F", "F", "F", "K", "K", "K", "K", "Mg", "Mg", "Mg", "Mg", "F", "F", "F", "F", "F", "F", "F", "F", "F", "F", "F", "F", "K", "K", "K", "K", "Mg", "Mg", "Mg", "Mg", "F", "F", "F", "F", "F", "F", "F", "F", "F", "F", "F", "F", "K", "K", "K", "K", "Mg", "Mg", "Mg", "Mg", "F", "F", "F", "F", "F", "F", "F", "F", "Zn", "Zn", "Zn", "Zn", "Zn", "Zn", "Zn", "Zn", "Zn", "Zn", "Zn", "Zn", "Zn", "Zn", "Zn", "Zn", "Zn", "Zn", "Zn", "Zn", "Zn", "Zn", "Zn", "Zn", "Zn", "Zn", "Zn", "Zn", "Zn", "Zn", "Zn", "Zn", "Zn", "Zn", "Zn", "Zn", "Zn", "Zn", "Zn", "Zn", "Zn", "Zn", "Zn", "Zn", "Zn", "Zn", "Zn", "Zn", "Zn", "Zn", "Zn", "Zn", "Zn", "Zn", "Zn", "Zn", "Zn", "Zn", "Zn", "Zn"], "positions_angstrom": [[-6.983, -5.945, 5.5], [-6.983, -1.983, 5.5], [-6.983, -9.907, 5.5], [-1.379, -1.983, 5.5], [-5.723, -7.927, 6.448], [-5.723, -3.965, 6.448], [-0.12, -0.002, 6.448], [-5.723, -0.002, 6.448], [-8.352, -5.945, 6.76], [-8.352, -1.982, 6.76], [-8.352, -9.907, 6.76], [-2.749, -1.982, 6.76], [-8.596, -7.926, 6.668], [-8.596, -3.963, 6.668], [-2.992, -0.001, 6.668], [-2.992, -3.963, 6.668], [-7.162, -5.944, 8.272], [-7.162, -1.981, 8.272], [-7.162, -9.906, 8.272], [-1.559, -1.981, 8.272], [-9.994, -5.944, 7.838], [-4.391, -5.944, 7.838], [-4.391, 1.98, 7.838], [-4.391, -1.982, 7.838], [-8.405, -7.924, 9.455], [-8.405, -3.962, 9.455], [-2.802, 0.0, 9.455], [-2.802, -3.962, 9.455], [-5.603, -5.943, 9.455], [-5.603, -1.981, 9.455], [-5.603, -9.905, 9.455], [-5.603, 1.981, 9.455], [-5.603, -7.924, 9.455], [-5.603, -3.962, 9.455], [0.0, 0.0, 9.455], [-5.603, 0.0, 9.455], [-9.652, -5.945, 10.652], [-4.056, -5.942, 10.652], [-4.047, 1.984, 10.661], [-4.048, -1.978, 10.649], [-6.834, -5.932, 11.068], [-6.837, -1.986, 11.061], [-6.804, -9.893, 11.074], [-1.2, -1.983, 11.071], [-5.554, -7.882, 12.476], [-5.556, -3.918, 12.4], [-11.124, -7.95, 12.467], [-5.517, -0.032, 12.441], [-8.455, -5.93, 12.162], [-2.862, -5.925, 12.171], [-2.819, 1.977, 12.151], [-2.828, -1.986, 12.154], [-8.27, -7.918, 12.243], [-8.283, -3.946, 12.249], [-2.625, -0.002, 12.213], [-2.621, -3.962, 12.215], [-4.3, -5.861, 13.383], [-4.223, -2.011, 13.39], [-9.886, -5.92, 13.389], [-4.206, 1.933, 13.415], [-10.979, -8.126, 16.061], [-13.614, -8.38, 15.943], [-9.858, -5.774, 15.592], [-12.485, -6.023, 15.947], [-15.113, -6.272, 15.602], [-8.724, -3.414, 15.972], [-11.332, -3.672, 16.036], [-13.974, -3.912, 15.969], [-7.617, -1.014, 15.945], [-10.214, -1.3, 15.677], [-12.832, -1.557, 15.938], [-6.514, 1.388, 15.966], [-9.124, 1.104, 15.796], [-11.717, 0.828, 15.978], [-10.61, 3.244, 16.005], [-9.733, -7.255, 18.369], [-12.362, -7.524, 18.35], [-8.62, -4.893, 18.356], [-11.223, -5.158, 18.369], [-13.856, -5.419, 18.352], [-7.498, -2.508, 18.363], [-10.103, -2.764, 18.337], [-12.726, -3.036, 18.348], [-6.382, -0.129, 18.356], [-8.997, -0.395, 18.355], [-11.597, -0.664, 18.363], [-10.852, -9.647, 18.348], [-7.88, 1.981, 18.354], [-10.476, 1.712, 18.323], [-14.969, -7.785, 18.378], [-10.984, -8.134, 20.69], [-13.599, -8.398, 20.69], [-9.864, -5.757, 20.69], [-12.479, -6.021, 20.69], [-15.094, -6.285, 20.69], [-8.743, -3.38, 20.69], [-11.358, -3.644, 20.69], [-13.973, -3.908, 20.69], [-7.622, -1.002, 20.69], [-10.237, -1.266, 20.69], [-12.852, -1.531, 20.69], [-6.502, 1.375, 20.69], [-9.117, 1.111, 20.69], [-11.732, 0.847, 20.69], [-10.611, 3.224, 20.69], [-9.739, -7.254, 23.06], [-12.354, -7.518, 23.06], [-8.619, -4.876, 23.06], [-11.234, -5.14, 23.06], [-13.848, -5.405, 23.06], [-7.498, -2.499, 23.06], [-10.113, -2.763, 23.06], [-12.728, -3.027, 23.06], [-6.377, -0.122, 23.06], [-8.992, -0.386, 23.06], [-11.607, -0.65, 23.06], [-10.86, -9.631, 23.06], [-7.872, 1.991, 23.06], [-10.486, 1.727, 23.06], [-14.969, -7.782, 23.06]]}, "run_times": ["search of a film's placings with PET-MAD (120 atoms): 66 s on 16 vCPUs (AMD EPYC).", "r²SCAN+rVV10 relaxation of a slab, 5 runs (60 to 120 atoms): 29 to 314 s each on 16 vCPUs (AMD EPYC).", "r²SCAN+rVV10 levels of a slab (120 atoms): 132 s on 16 vCPUs (AMD EPYC)."]}